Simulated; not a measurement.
{"material": "amorphous GeSiO₄ on GaN", "family": "amorphous insulators on GaN and silicon carbide", "design": {"channel": "GaN", "host": "Ge", "guest": "Si", "share": 0.5, "nitrogen": 0}, "what": "one cell of amorphous GeSiO₄", "formula": "Ge19O76Si19", "method": "Quenched from the melt with the learned potential PET-MAD, which also gave the vibrations, and relaxed with its cell in r²SCAN (our DFT code). The gap with vibrations is from one snapshot, so its difference from the gap at rest is noisy. A gap is at Γ. It passes over one filled level for every 20 anions, and up to as many empty ones that are spread over fewer than ten atoms. The optical permittivity is from r²SCAN in VASP.", "check_against_measurements": {"summary": "Barriers for holes were compared with 18 photoemission values from three groups, mostly of simple oxides on GaN. A change of insulator within one group's values was 0.63 eV off, against 1.03 eV for predicting no change, but among the metal oxides alone it was hardly better than predicting no change. Barriers for electrons failed the same check (1.6 eV off, no better than no change), and oxynitrides, the interface's own dipole and the other properties are unchecked.", "properties": {"barrier for holes": {"bar": "missed, with an error in a change of 0.63 eV, where 0.5 was allowed and predicting no change gives 1.03", "least_change_taken_as_resolved": "0.65 eV"}}, "failed": {"barrier for electrons": "an error in a change of 1.63 eV, against a bar of 0.50 and 1.60 for predicting no change"}}, "known_limit": "Against 12 measured cases on GaN and SiC, ten of this method's conduction edges were within about 0.8 eV, as often high as low. MgO's was about 3 eV too low, and that of an oxide of Al and Ti 1.5 eV too high. So a change in the barrier for electrons between insulators was no better than predicting none.", "caveats": ["By our own rule, a cell is partly crystallised if its cations' strongest Bragg peak is over half a perfect crystal's. Glassy ones have 0.15 to 0.4 of it, and some lie between.", "The hybrid's gaps of these glasses can miss those of real films by about 2 eV either way. Silica's is 9.9 eV against a measured 8.9 (Afanas'ev and Stesmans, 2000), and MgO's barriers on GaN are 2.3 eV for holes and 0.1 for electrons, against a measured 1.2 and 2.8 (Supardan and colleagues, 2019)."], "quench_ps": 14.1, "partly_crystallised": false, "density_g_cm3": 2.921, "optical_permittivity_zz": 2.308, "gap_ev": {"r2scan": 4.783, "hse06": 6.017, "dielectric_dependent_pbe0": 8.794, "dielectric_dependent_pbe0_with_vibrations": 8.589}, "cations": {"Ge": {"anions_around": 4.0, "median_bond_angstrom": 1.746}, "Si": {"anions_around": 4.0, "median_bond_angstrom": 1.624}}, "largest_force_left_ev_angstrom": 0.037, "structure_from_learned_potential": {"lattice_angstrom": [[12.07, 0.0, 0.0], [0.0, 12.07, 0.0], [0.0, 0.0, 12.07]], "sites_fractional": [["O", 0.5685, 0.3293, 0.5695], ["O", 0.3936, 0.174, 0.1441], ["O", 0.8884, 0.3593, 0.7538], ["Si", 0.7705, 0.8249, 0.1806], ["Ge", 0.1963, 0.229, 0.8529], ["O", 0.2744, 0.914, 0.517], ["O", 0.4128, 0.0886, 0.6312], ["Si", 0.9182, 0.8758, 0.8676], ["Ge", 0.3726, 0.5851, 0.2138], ["O", 0.9605, 0.3294, 0.4217], ["Ge", 0.1532, 0.5519, 0.9485], ["O", 0.1341, 0.685, 0.0031], ["O", 0.0483, 0.5108, 0.8582], ["Ge", 0.8552, 0.5683, 0.5502], ["Ge", 0.2875, 0.1587, 0.6156], ["Ge", 0.6819, 0.8083, 0.9282], ["Si", 0.7661, 0.0479, 0.5169], ["O", 0.1788, 0.8215, 0.1855], ["Ge", 0.5377, 0.5749, 0.3954], ["O", 0.2825, 0.5642, 0.883], ["O", 0.7319, 0.2765, 0.3992], ["O", 0.5708, 0.4353, 0.3741], ["Si", 0.4913, 0.4325, 0.0539], ["Si", 0.9568, 0.9826, 0.0886], ["O", 0.9775, 0.5333, 0.4771], ["O", 0.7116, 0.103, 0.6253], ["O", 0.4485, 0.6336, 0.7416], ["Ge", 0.6613, 0.378, 0.4711], ["O", 0.8612, 0.5873, 0.6964], ["Si", 0.7792, 0.3282, 0.8248], ["O", 0.4661, 0.9669, 0.0943], ["O", 0.8478, 0.4897, 0.3134], ["O", 0.7929, 0.3762, 0.9493], ["O", 0.3002, 0.8501, 0.9722], ["O", 0.5393, 0.8321, 0.9136], ["Si", 0.1645, 0.4315, 0.1888], ["Si", 0.3075, 0.2578, 0.0853], ["O", 0.5016, 0.5252, 0.9562], ["O", 0.651, 0.6346, 0.3267], ["O", 0.7858, 0.9059, 0.8867], ["O", 0.0714, 0.0067, 0.1534], ["O", 0.3816, 0.358, 0.033], ["O", 0.099, 0.3976, 0.6595], ["Ge", 0.7614, 0.5838, 0.2462], ["O", 0.1318, 0.9615, 0.3572], ["O", 0.6019, 0.3579, 0.0547], ["O", 0.6787, 0.3993, 0.7697], ["O", 0.4931, 0.0371, 0.2901], ["O", 0.896, 0.1516, 0.279], ["O", 0.7149, 0.6828, 0.8585], ["Si", 0.8427, 0.8038, 0.5691], ["Si", 0.1734, 0.9943, 0.4798], ["O", 0.3526, 0.6823, 0.1107], ["O", 0.8775, 0.1213, 0.4989], ["O", 0.7019, 0.7952, 0.0697], ["O", 0.7497, 0.4715, 0.5364], ["O", 0.4438, 0.4133, 0.7606], ["O", 0.8728, 0.9098, 0.1636], ["O", 0.2527, 0.3577, 0.8128], ["Ge", 0.4521, 0.0053, 0.7432], ["Ge", 0.0258, 0.3856, 0.786], ["O", 0.9826, 0.9338, 0.7637], ["Ge", 0.8139, 0.1631, 0.1613], ["O", 0.7516, 0.1938, 0.8186], ["O", 0.9854, 0.9152, 0.9764], ["O", 0.3104, 0.2983, 0.591], ["O", 0.5513, 0.2077, 0.7554], ["O", 0.7774, 0.7868, 0.685], ["O", 0.2164, 0.1351, 0.7432], ["O", 0.9223, 0.7423, 0.8438], ["O", 0.8158, 0.6965, 0.4924], ["O", 0.7365, 0.5154, 0.1197], ["Ge", 0.4302, 0.9143, 0.9658], ["Si", 0.6585, 0.1255, 0.7451], ["Si", 0.1665, 0.9491, 0.2281], ["Si", 0.0531, 0.8863, 0.6589], ["O", 0.2201, 0.3081, 0.1766], ["O", 0.6774, 0.0581, 0.4175], ["Ge", 0.4177, 0.534, 0.8409], ["Si", 0.409, 0.0474, 0.1858], ["O", 0.5971, 0.0069, 0.7696], ["Ge", 0.5592, 0.3448, 0.7117], ["O", 0.0562, 0.2642, 0.8626], ["Ge", 0.6363, 0.0157, 0.2869], ["O", 0.6835, 0.88, 0.2681], ["O", 0.6852, 0.0987, 0.1776], ["O", 0.803, 0.9198, 0.5205], ["Ge", 0.2451, 0.3988, 0.6709], ["O", 0.4784, 0.4966, 0.1706], ["O", 0.3018, 0.5198, 0.6208], ["Ge", 0.2386, 0.7614, 0.0679], ["O", 0.3328, 0.7204, 0.5762], ["O", 0.403, 0.0268, 0.8779], ["O", 0.1737, 0.8332, 0.6904], ["O", 0.3938, 0.878, 0.7052], ["O", 0.0744, 0.9839, 0.5697], ["O", 0.8268, 0.7098, 0.2227], ["O", 0.975, 0.7971, 0.5947], ["Si", 0.3995, 0.6131, 0.6165], ["O", 0.2445, 0.1942, 0.9839], ["O", 0.2856, 0.0076, 0.2165], ["O", 0.894, 0.099, 0.0592], ["Si", 0.9652, 0.4523, 0.368], ["Si", 0.7321, 0.3908, 0.0681], ["Ge", 0.8677, 0.2242, 0.4002], ["O", 0.0589, 0.4445, 0.2715], ["O", 0.42, 0.6364, 0.3388], ["O", 0.2516, 0.5161, 0.2444], ["Si", 0.2936, 0.8374, 0.6253], ["O", 0.7945, 0.3045, 0.1485], ["O", 0.5069, 0.5885, 0.5376], ["O", 0.2196, 0.12, 0.4936], ["O", 0.1362, 0.4631, 0.0615], ["Si", 0.8189, 0.6916, 0.7715]]}, "structure_after_r2scan": {"lattice_angstrom": [[11.763, 0.136, 0.252], [0.136, 12.394, -0.428], [0.252, -0.428, 12.225]], "sites_fractional": [["O", 0.5807, 0.3302, 0.5734], ["O", 0.3966, 0.1744, 0.1352], ["O", 0.8918, 0.3589, 0.7472], ["Si", 0.7615, 0.8164, 0.1764], ["Ge", 0.198, 0.2384, 0.8575], ["O", 0.2739, 0.9015, 0.5159], ["O", 0.4225, 0.0768, 0.6378], ["Si", 0.92, 0.878, 0.8692], ["Ge", 0.3715, 0.5885, 0.2141], ["O", 0.9568, 0.3293, 0.4105], ["Ge", 0.147, 0.5498, 0.9565], ["O", 0.13, 0.6768, 0.0299], ["O", 0.0433, 0.5147, 0.8634], ["Ge", 0.8536, 0.5758, 0.5407], ["Ge", 0.3009, 0.1555, 0.6226], ["Ge", 0.6814, 0.8061, 0.931], ["Si", 0.7656, 0.0475, 0.5102], ["O", 0.1896, 0.8268, 0.1978], ["Ge", 0.5289, 0.5717, 0.3999], ["O", 0.2802, 0.5687, 0.8926], ["O", 0.7294, 0.2789, 0.3944], ["O", 0.5625, 0.4334, 0.3797], ["Si", 0.495, 0.432, 0.0464], ["Si", 0.9545, 0.9691, 0.0908], ["O", 0.98, 0.5289, 0.4706], ["O", 0.7058, 0.1013, 0.6213], ["O", 0.4426, 0.6362, 0.7495], ["Ge", 0.6599, 0.3853, 0.4699], ["O", 0.8663, 0.5951, 0.6833], ["Si", 0.7839, 0.3264, 0.8235], ["O", 0.4613, 0.9677, 0.089], ["O", 0.8413, 0.4924, 0.317], ["O", 0.8094, 0.3685, 0.9481], ["O", 0.2973, 0.8351, 0.9777], ["O", 0.5392, 0.833, 0.9067], ["Si", 0.1636, 0.4352, 0.1791], ["Si", 0.3151, 0.2596, 0.0797], ["O", 0.5028, 0.5223, 0.9555], ["O", 0.6419, 0.6297, 0.3296], ["O", 0.7844, 0.9039, 0.9013], ["O", 0.0623, 0.9945, 0.1642], ["O", 0.3899, 0.3528, 0.0255], ["O", 0.1114, 0.3898, 0.6659], ["Ge", 0.7596, 0.5818, 0.2466], ["O", 0.1344, 0.9683, 0.3659], ["O", 0.6089, 0.3582, 0.0427], ["O", 0.6784, 0.3982, 0.7825], ["O", 0.4838, 0.0463, 0.286], ["O", 0.8962, 0.1503, 0.2713], ["O", 0.7193, 0.6871, 0.8492], ["Si", 0.8457, 0.8109, 0.5656], ["Si", 0.1797, 0.9927, 0.4875], ["O", 0.3634, 0.6858, 0.1193], ["O", 0.8753, 0.1229, 0.4882], ["O", 0.6942, 0.781, 0.0673], ["O", 0.7413, 0.4868, 0.5315], ["O", 0.4439, 0.4231, 0.7556], ["O", 0.8656, 0.8968, 0.1567], ["O", 0.2575, 0.3611, 0.821], ["Ge", 0.4533, 0.997, 0.7457], ["Ge", 0.0276, 0.3885, 0.7883], ["O", 0.9726, 0.9443, 0.7692], ["Ge", 0.811, 0.1582, 0.1595], ["O", 0.7526, 0.197, 0.8112], ["O", 0.9942, 0.9046, 0.9755], ["O", 0.3312, 0.2891, 0.6014], ["O", 0.5461, 0.2161, 0.7544], ["O", 0.7788, 0.7935, 0.6818], ["O", 0.2218, 0.1413, 0.747], ["O", 0.93, 0.7499, 0.8283], ["O", 0.8233, 0.7019, 0.4879], ["O", 0.7451, 0.5052, 0.1222], ["Ge", 0.4215, 0.9089, 0.9643], ["Si", 0.6546, 0.1308, 0.7435], ["Si", 0.1649, 0.9534, 0.2354], ["Si", 0.0514, 0.9, 0.6624], ["O", 0.2286, 0.318, 0.1743], ["O", 0.6763, 0.0555, 0.4141], ["Ge", 0.4191, 0.5402, 0.8451], ["Si", 0.4041, 0.055, 0.1813], ["O", 0.5972, 0.0184, 0.7778], ["Ge", 0.5637, 0.3462, 0.7138], ["O", 0.0542, 0.2767, 0.8677], ["Ge", 0.6298, 0.0173, 0.2852], ["O", 0.6693, 0.8807, 0.2619], ["O", 0.6813, 0.0963, 0.1813], ["O", 0.8045, 0.9222, 0.518], ["Ge", 0.2605, 0.3946, 0.6803], ["O", 0.4785, 0.4956, 0.1664], ["O", 0.3029, 0.5139, 0.6268], ["Ge", 0.2423, 0.7551, 0.0782], ["O", 0.3179, 0.7114, 0.5893], ["O", 0.3866, 0.0097, 0.877], ["O", 0.1734, 0.8517, 0.6975], ["O", 0.4055, 0.8727, 0.6911], ["O", 0.0764, 0.994, 0.5799], ["O", 0.8167, 0.706, 0.2192], ["O", 0.9806, 0.8109, 0.5905], ["Si", 0.3931, 0.612, 0.6265], ["O", 0.2462, 0.1995, 0.9812], ["O", 0.2754, 0.024, 0.2124], ["O", 0.8924, 0.0813, 0.0595], ["Si", 0.961, 0.4479, 0.362], ["Si", 0.7407, 0.3831, 0.0657], ["Ge", 0.8665, 0.2223, 0.3957], ["O", 0.0536, 0.4409, 0.2618], ["O", 0.4069, 0.6266, 0.347], ["O", 0.2398, 0.5319, 0.2276], ["Si", 0.2937, 0.8365, 0.625], ["O", 0.7926, 0.2945, 0.1414], ["O", 0.5041, 0.5932, 0.5421], ["O", 0.2365, 0.1105, 0.5027], ["O", 0.1345, 0.4527, 0.0529], ["Si", 0.8238, 0.7008, 0.7603]]}, "run_times": ["r²SCAN and HSE06 on the channel's crystal in our DFT code (4 atoms): 11 s on 16 vCPUs (Intel Xeon).", "melt, quench and vibrations of the glass with PET-MAD, 6 runs (114 atoms): 1,034 to 2,218 s each on 4 vCPUs (AMD EPYC, Intel Xeon).", "r²SCAN relaxation of the glass in our DFT code, 6 runs (114 atoms): 96 to 491 s each on 16 vCPUs (AMD EPYC).", "levels of the glass in our DFT code, once with HSE06 and twice with dielectric-dependent PBE0, 6 runs (114 atoms): 272 to 315 s each on 16 vCPUs (AMD EPYC).", "melt and quench of the insulator on the channel with PET-MAD, 10 runs (297 atoms): 631 to 1,706 s each on 16 vCPUs (AMD EPYC, Intel Xeon).", "r²SCAN relaxation of the stack in our DFT code, 10 runs (387 atoms): 325 to 728 s each on 16 vCPUs (AMD EPYC, Intel Xeon)."]}